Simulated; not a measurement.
{"formula": "Sc5Co2Bi", "space_group": "I4/mcm", "property": "orbital make-up of the electronic states", "method": {"name": "r²SCAN, with Löwdin's projections of the states", "program": "our DFT code", "known_error": "In our tests on 61 crystals, our DFT code and VASP agreed within 0.05 eV on a centre and 1 point on a share nine times in ten, but another choice of orbitals often changes a share by 10 to 60% of itself, and typically moves a centre by 0.1 eV, or by 0.3 for an early metal's d and 0.7 for a metal's p."}, "notes": ["Our DFT code projects the states on free atoms' orbitals, made orthogonal by Löwdin's method, and our own script averages over energy, so counts and shares are approximate.", "A shell's centre is the mean energy of the middle 80% of its filled states, over all its element's atoms, and its marks are the means around their 10% and 90% points. Its count includes its share of the bonds, so a formally empty shell has one too.", "Energies are from the Fermi level, and states are counted down to −12 eV, or −17 for Sc 3d, Bi 6s and Bi 6p. A shell may have gaps between its marks, so its centre is a mean and needn't be a level. Weight in a distant band can pull a mark far out, and the centre too.", "Densities of states are of both spins, and are converged to about 5%, except beside narrow peaks and in dips. Those at the Fermi level are averaged over about 0.1 eV, so beside a steep edge they take in its tail.", "The rest of the states lies in shells that aren't named, such as most elements' outer s, or in no orbital, as between the atoms. Most metals' empty p shells aren't projected on, so their neighbours' counts and shares take in part of that weight.", "The d shell of Sc is wide enough to take in part of the neighbours' states, so its weight in the filled states and at the Fermi level can be too high.", "These states are calculated without spin–orbit coupling, which would split Bi 6p.", "The remaining notes are on the crystal's structure and ground state.", "r²SCAN puts the magnetic metals Cr, Fe and Co too low in energy beside many of their compounds, so one that has been made can seem unstable, most of all where that element is among its competing phases.", "r²SCAN can give a metal moments that are too large, or that the real one lacks, and can choose the wrong order."], "caution": "The crystal's structure or ground state is in some doubt; see the notes after the results.", "values": {"filled_shells": {"Sc 3d": {"electrons_per_atom": 1.9, "centre_eV": -1.63, "lower_mark_eV": -3.5, "upper_mark_eV": -0.3}, "Co 3d": {"electrons_per_atom": 7.9, "centre_eV": -1.86, "lower_mark_eV": -2.7, "upper_mark_eV": -0.9}, "Bi 6s": {"electrons_per_atom": 1.7, "centre_eV": -11.54, "lower_mark_eV": -11.7, "upper_mark_eV": -9.6}, "Bi 6p": {"electrons_per_atom": 4.1, "centre_eV": -3.14, "lower_mark_eV": -4.4, "upper_mark_eV": -1.4}}, "states_at_the_fermi_level_per_eV_per_atom": 0.45, "mean_states_per_eV_per_atom_in_ranges_from_the_fermi_level": {"−1.5 to 0 eV": 1.0, "−0.3 to 0 eV": 0.65, "0 to 0.3 eV": 0.8, "0 to 1.5 eV": 1.15}, "shares_at_the_fermi_level_percent": {"Sc 3d": 61, "Co 3d": 16, "Bi 6p": 2, "the rest": 20}, "states_at_the_fermi_level_per_eV_per_atom_of_its_element": {"Sc 3d": 0.44, "Co 3d": 0.29, "Bi 6s": 0.005, "Bi 6p": 0.081}}, "structure": {"cell": {"a": 6.92, "c": 13.85}, "sites": [["Sc", "4c", 0, 0, 0], ["Sc", "16l", 0.1608, 0.6608, 0.1273], ["Co", "8h", 0.3636, 0.8636, 0], ["Bi", "4a", 0, 0, 0.25]], "relaxed_in": "r²SCAN", "starting_structure": "a calculated one from the Alexandria database"}, "ground_state": {"method": "r²SCAN", "program": "our DFT code", "energy_above_hull_meV_per_atom": 57, "magnetic_order": "antiferromagnetic"}, "notes_on_the_results": {"notes": ["Within 1.5 eV of the Fermi level the density of states, per eV and atom and averaged over about 0.1 eV, is highest (1.71) at −1.40 eV. It stays above half of that from −2.88 to −0.88 eV, which reaches beyond those 1.5 eV. Within 1.5 eV of the Fermi level it is lowest (0.44) at −0.05 eV.", "The remaining notes are on the crystal's structure and ground state.", "In its magnetic order, a distortion strains the crystal by up to 1.2% and shifts atoms by up to 0.09 Å, which is averaged out in the structure that is given."]}, "run_times": {"this_property": ["Our DFT code, r²SCAN single point with density of states (32 atoms, 100 k-points, 567-point k-mesh for the density of states, spin-polarised): 20 min on 16 vCPUs (Intel Xeon)."]}}